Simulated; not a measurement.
{"formula": "PtI2", "space_group": "P2_1/c", "property": "relaxed structure and formation energy", "method": {"name": "r²SCAN+rVV10", "program": "our DFT code", "known_error": "On layered crystals in our tests, it missed measured formation enthalpies by 0.08 eV per atom and volumes by 1.9% on average. Its competing phases and elements may have used any of our builds. Put on one zero, their energies agreed within 0.13 meV per atom in nine of ten, but about one magnetic run in fifty ended in another state."}, "notes": ["A learned potential took the relaxation's first steps, and DFT finished it. No distortion of lower symmetry was looked for, except any that an order of spins or orbitals brings, so the crystal may be unstable against one.", "The values with spin–orbit coupling rest on a further run, with no atom moved. All the others leave it out. In our tests on six compounds, our DFT code and VASP differed by 0.01 eV per atom on average in the coupling's effect on the formation energy.", "The hull is built from a list of measured and predicted phases of these elements, in the same method. Most of those were relaxed by a learned potential and then loosely by DFT, which in a few left the potential's cell as it was.", "In our tests the cohesive energies of 22 transition metals missed by 0.4 eV per atom on average, and a compound carries its elements' errors in proportion.", "A label such as I1 counts that element's sites, in the structure's order.", "The formation energy is relative to fcc Pt and solid I₂.", "In our tests on compounds of Rh, Ir, Pd, Pt or Au with oxygen or a halogen, the gap in r²SCAN+rVV10 was typically 30 to 50% narrower than HSE06's, which may itself be too wide.", "With spin–orbit coupling a gap in r²SCAN+rVV10 is usually too narrow, so it needn't be nearer the real one than the gap without."], "caution": "Some of these results are doubtful; see the notes after them.", "structure": {"cell": {"a": 6.662, "b": 8.663, "c": 6.909, "beta": 103.15}, "sites": [["Pt", "4e", 0.2382, 0.1272, 0.4974], ["I", "4e", 0.0156, 0.5834, 0.7717], ["I", "4e", 0.4616, 0.1687, 0.2349]], "relaxed_in": "r²SCAN+rVV10", "before_relaxation": {"source": "a calculated one from the Materials Project", "space_group": "P2_1/c", "cell": {"a": 6.802, "b": 8.917, "c": 7.024, "beta": 103.28}, "sites": [["Pt", "4e", 0.2285, 0.13, 0.4997], ["I", "4e", 0.0172, 0.5757, 0.7742], ["I", "4e", 0.4467, 0.176, 0.2419]]}}, "values": {"formation_energy_eV_per_atom": -0.17, "energy_above_hull_meV_per_atom": 16, "cohesive_energy_eV_per_atom": 3.18, "band_gap_eV": 1.3, "gap_is_direct": false, "least_direct_gap_eV": 1.31, "density_g_per_cm3": 7.68, "volume_Å3_per_atom": 32.36, "magnetic_order": "none", "formation_energy_with_spin_orbit_eV_per_atom": -0.123, "band_gap_with_spin_orbit_eV": 1.18, "least_direct_gap_with_spin_orbit_eV": 1.21, "dimensions_of_bonding": 2, "is_polar": false, "nearest_neighbours_Å": {"Pt–I": 2.6}, "neighbours": {"Pt": "6 I (4 at 2.60 to 2.63 and 2 at 3.34 to 3.51 Å) [PtI₄ square, angles 85 to 94°]", "I1": "3 Pt (1 at 2.60, 1 at 2.63 and 1 at 3.34 Å, the nearest two 95° apart)", "I2": "3 Pt (1 at 2.62, 1 at 2.63 and 1 at 3.51 Å, the nearest two 101° apart)"}, "shortest_distances_of_other_pairs_Å": {"Pt–Pt": 3.87}, "lowest_mixture_of_other_formulas": [{"formula": "Pt7I15", "space_group": "Im-3m", "share_of_atoms": 0.978, "formation_energy_eV_per_atom": -0.19, "structure_is_from": "our own calculations"}, {"formula": "Pt", "share_of_atoms": 0.022}], "energy_above_that_mixture_meV_per_atom": 16}, "measured": ["Measured on PtI2 (phase not stated): cohesive energy 2.87 eV per atom (heats of formation).", "Measured: density 7.65 g/cm³.", "Measured on PtI2 (phase not stated): formation enthalpy -0.0577 eV/atom (298 K).", "Measured on PtI2 (phase not stated): formation enthalpy -17 kJ/mol (298.15 K)."], "notes_on_the_results": {"notes": ["Through its 6 I, Pt shares edges with 4 Pt, and corners with 4 Pt (Pt–I–Pt 173 to 175°).", "The strongest bonds, judged by their lengths, form layers, and the shortest contact between those is Pt–I at 3.51 Å.", "Only estimates put some other structures of this formula higher, so one may still be lower. They rest partly on a stored DFT result in VASP's r²SCAN, shifted by a fit to the scale of our DFT code's r²SCAN+rVV10, and partly on a structure that a learned potential relaxed, and DFT didn't.", "No moments survive from a start with parallel spins.", "The band gap is indirect, from a point near k = (0.12, 0.04, −0.46) to a point near k = (0.03, 0, −0.49). At their nearest, the two edges' k-points lie 0.09 Å⁻¹ apart. The least direct gap lies at a point near k = (0.06, 0.07, −0.46). Here k is in the reciprocal axes of the conventional cell."]}, "run_times": {"relaxation_and_ground_state": ["Our DFT code, r²SCAN+rVV10 single point, 2 runs (12 atoms): 9 s (16 k-points) and 25 s (24 k-points, spin-polarised) on 4 vCPUs (AMD EPYC).", "Our DFT code, r²SCAN+rVV10 relaxation, 2 runs (12 atoms): 11 s (24 k-points, 7 steps) and 11 s (108 k-points, 2 steps) on 16 vCPUs (AMD EPYC).", "Our DFT code, r²SCAN+rVV10 single point with band energies, 4 runs (12 atoms, 24 k-points): from 11 s (bands at 27 k-points) to 14 s (bands at 71 k-points) on 16 vCPUs (AMD EPYC), summing to 52 s.", "Our DFT code, r²SCAN+rVV10 single point with band energies (12 atoms, 24 k-points, bands at 17 k-points): 17 s on 4 vCPUs (AMD EPYC).", "Our DFT code, r²SCAN+rVV10+SOC single point with band energies, 2 runs (12 atoms, 16 k-points): 18 s (with a search for the band edges over many further k-points) and 21 s (bands at 16 k-points) on 16 vCPUs (AMD EPYC).", "Together these used 34 vCPU-minutes."]}}